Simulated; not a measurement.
{"formula": "Li6NiH8", "space_group": "Fm-3m", "property": "magnetic ground state among collinear orders", "method": {"name": "r²SCAN", "program": "dft", "known_error": "On insulators without a U in our tests, it told rightly whether a magnet has a net moment or is an antiferromagnet in 124 of 135, missed measured ordered moments by 0.4 μB on average, and gave an order to 9 of 22 that really have none. Its competing phases and elements may have used any of our builds. Put on one zero, their energies agreed within 0.13 meV per atom in nine of ten, but about one magnetic run in fifty ended in another state."}, "notes": ["The moments are spins alone, and a site's is that within a sphere whose radius is about 0.4 of its atom's shortest bond.", "A label such as H2 counts that element's sites, in the structure's order."], "caution": "Some of these results are doubtful; see the notes after them.", "values": {"magnetic_order": "antiferromagnetic", "kind_of_order_is_decided_in_this_method": true, "net_moment_μB_per_formula_unit": 0.0, "site_moments_μB": {"Ni": [1.11, -1.11], "H2": [0.03, -0.03]}, "list_of_orders": [{"order": "the ground state's order (spins opposed in 2/3 of the Ni–Ni pairs at 5.58 Å)", "energy_meV_per_magnetic_atom": -140}, {"order": "spins opposed in half of the Ni–Ni pairs at 5.58 Å", "energy_meV_per_magnetic_atom": -108}, {"order": "parallel spins", "energy_meV_per_magnetic_atom": 0}, {"order": "no moments", "energy_meV_per_magnetic_atom": 304}]}, "structure": {"cell": {"a": 7.868}, "sites": [["Li", "24d", 0, 0.25, 0.25], ["Ni", "4a", 0, 0, 0], ["H", "8c", 0.25, 0.25, 0.25], ["H", "24e", 0.2149, 0, 0]], "relaxed_in": "r²SCAN", "starting_structure": "a calculated one, made by putting other elements into a structure from the Materials Project or the Crystallography Open Database and relaxing it with the learned potential PET-OMat"}, "ground_state": {"method": "r²SCAN", "program": "dft", "energy_above_hull_meV_per_atom": 22}, "notes_on_the_results": {"notes": ["By their coarse meshes of k-points, the list's energies can be several meV off.", "Spins are opposed in 2/3 of the Ni–Ni pairs at 5.56 Å and in none at 7.87 Å. The spins form alternating (100) layers, 3.9 Å apart.", "This is the lowest state found from four collinear starts. The list's distances and energies, per Ni, are from rougher runs with fewer k-points, on the structure relaxed from parallel spins. With the two compared states relaxed and with the full k-points, this state lies 147 meV per Ni below parallel spins. In the list, the states at 0 and +304 are metals.", "In its magnetic order, a distortion strains the crystal by up to 0.7%, which is averaged out in the structure that is given.", "Without a U, the gap in r²SCAN of a compound with moments on an open d shell can be several times too narrow."]}}